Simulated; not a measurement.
{"title": "On bare NiO(100), TaCl₅ converts the oxide: one Ni atom leaves with Cl ligands, and the rest of the reagent stays", "sort": "conversion", "process": "A model of a step in thermal atomic layer etching. Materials and reagents are varied systematically, so this pair needn't be a known or workable etch.", "surface": "bare NiO(100). The reacting atom is one of the top Ni atoms, chosen for its low coordination. It starts with 5 O as neighbours.", "notation": "Each energy is that of its equation's right side less the left, so it's negative where energy is released. What isn't in square brackets is a gas.", "series": [{"series": "On oxides, TaCl₅ converts the oxide: a metal atom leaves with Cl ligands, and the rest of the reagent stays", "what_changes": "the surface", "here": "bare NiO(100)"}, {"series": "On the (100) face of a rock-salt oxide, TaCl₅ converts the oxide: a metal atom leaves with Cl ligands, and the rest of the reagent stays", "what_changes": "the compound", "here": "NiO"}, {"series": "On bare NiO(100), a reagent converts the oxide: one Ni atom leaves with Cl ligands, and the rest of the reagent stays", "what_changes": "the reagent", "here": "TaCl₅"}], "method": {"slab": "The slab was cut from the crystal, at r²SCAN+rVV10's lattice, as a stoichiometric and nonpolar one whose ending the learned potential PET-MAD chose. Both its sides were relaxed in r²SCAN+rVV10 before its lowest atoms were held. Its ions start in high spin, in an antiferromagnetic order. The searches for lower electronic states keep that order, and no Hubbard U is used. For this record DFT relaxed all but the 64 held atoms of the slab's 160 (Ni₈₀O₈₀), in a periodic cell of 11.75 by 12.08 Å at 76° (1.38 nm²) that is 27.5 Å high.", "dft": "Plane-wave PAW DFT in our DFT code, with a cutoff of 570 eV (around which the plane waves fade out), the Γ point alone, Gaussian smearing of 0.02 eV and a dipole correction. Each gas is one molecule in a box, at the same cutoff. Structures were converged on r²SCAN+rVV10's own forces, to 0.03 eV/Å unless a doubt says otherwise, by our optimiser, in which a learned potential only chooses the next point. Each energy is then a single point with a search for lower electronic states, magnetic ones included. The values in HSE06-D3(BJ), rev-vdW-DF2, RPBE and ωB97M-V are such single points on r²SCAN+rVV10's structures, and not those methods' own minima or saddles. RPBE has no dispersion term, so can put a state that dispersion binds, as it does a large adsorbed molecule, far too high. The values on a finer k-mesh are single points on the same structures.", "search": "Each changed surface was searched with the potential PET-MAD-S 1.6, learned from r²SCAN without spin, with D3(BJ) added, in 528 relaxations from random starts, short hot dynamics, ligands placed anew and hops of anions. That potential was shown Mg in place of Ni. The lowest forms were then annealed and ranked again by a second learned potential, for further starts. Only forms in which every ligand is whole and bonded to some metal atom or the new centre, and no other metal atom has moved by over 1.6 Å, were counted. Those counts include a deeper search, from new starts and with more moves of anions, for the surface with 1 Ta in place of its Ni atom, and 3 Cl adsorbed. Molecules' shapes and spins were searched with the learned potential OrbMol-v2. DFT relaxed the lowest one or few of each, and its own lowest is given. A lower form may exist."}, "known_errors": ["This sort of step hasn't been checked against measurements on surfaces.", "A search with twice the effort and another seed led DFT to a form of one of the changed surfaces over 0.1 eV lower in 11 of 46 repeated cases (by up to 1.33 eV). Those repeats were made without any deeper search. On halides, slabs with 1.5 to 2.1 times the atoms changed 12 cases' energies by 0.076 eV on average (2.1% of their mean size), and by at most 0.22. VASP, on the same structures and where it found the same total moments, changed 26 cases' energies by 0.035 eV on average (1.3% of their mean size), and by at most 0.18. A finer k-mesh changed 24 cases' energies by 0.007 eV on average (0.2% of their mean size), and by at most 0.08.", "With two or more ligands on the atom, one search alone can miss a far lower form. ", "Molecules and crystals passed our check of the changes between like cases, against measured or tabulated enthalpies, which include the vibrations that these energies lack. r²SCAN+rVV10's mean errors, with their shares of the enthalpies' mean size, were 0.17 eV (5%) for 19 sublimations of halides, 0.10 eV (9%) for 13 gaseous dimers and adducts, 0.31 eV (33%) for 9 gas reactions that each exchange two to four F for Cl (half of it from InF₃ alone) and 0.33 eV (35%) for 4 reactions that form gaseous acetylacetonates. In the first two groups its values mostly lie above the enthalpies. On r²SCAN+rVV10's structures the four shares were 4, 8, 50 and 52% in HSE06-D3(BJ); 11, 10, 39 and 46% in rev-vdW-DF2; 43, 42, 41 and 53% in RPBE; 4, 5, 35 and 24% in ωB97M-V.", "Energies are electronic ones, extrapolated to no smearing, with no zero-point, thermal or entropy terms and no spin–orbit coupling. They hold for this slab and coverage, and the slab's size wasn't varied for this case.", "These are differences between minima. No barrier was calculated, nor any decomposition of the ligands, and each gas is the one written molecule, though some would condense or form larger ones.", "A conversion counts from the free reagent and the bare surface, so it includes the binding of all that stays. The merely adsorbed reagent may lie far lower, so a negative value doesn't show that the oxide is etched."], "values": [{"quantity": "energy of the conversion", "definition": "[the starting surface] + TaCl₅ → [the surface with 1 Ta in place of its Ni atom, and 3 Cl adsorbed] + NiCl₂", "eV": {"r²SCAN+rVV10": -2.05, "HSE06-D3(BJ)": -2.42, "rev-vdW-DF2": -2.29, "RPBE": -1.68, "ωB97M-V": -2.25, "r²SCAN+rVV10 on a finer k-mesh": -1.99}, "agreement": "The 4 methods with dispersion agree on the sign, and span 0.37 eV, or 18% of r²SCAN+rVV10's value. RPBE, without dispersion, has the same sign as r²SCAN+rVV10."}], "notes": ["HSE06-D3(BJ)'s values are less sure, since the program warned of the starting surface and the surface with 1 Ta in place of its Ni atom, and 3 Cl adsorbed (dispersion reference change).", "D3's coefficients for Ni switch near these structures, by a step of about 0.08 eV for each such atom, so HSE06-D3(BJ)'s values, and any that build on them, are less sure."], "states": {"about": "All of these are r²SCAN+rVV10's, unless a key names another method. An atom's number is its place in the cell, and a bonded neighbour is any atom within about 1.3 times the sum of the covalent radii. Atoms' moments are Hirshfeld's. A slab's gap and edges are those of the whole thin slab at its k-points, surface states and underside included, so they aren't the material's own. Where a molecule has no bound empty level, its LUMO is a state of its box. The dipole is the whole cell's, and is positive where its positive end is on top. Numbers differ from state to state. Positions are those of the reacting atom, its ligands and their bonded neighbours, or of the atoms around a vacancy, with the vacuum along +z.", "each": [{"state": "the starting surface", "formula": "Ni₈₀O₈₀", "bonded_neighbours_Å": {"Ni76": "O123 2.05, O131 2.07, O142 2.07, O139 2.08, O138 2.08"}, "bonds_that_tie_it_to_the_surface_Å": {"Ni76": [2.05, 2.07, 2.07, 2.08, 2.08]}, "bader_charges_e": {"Ni76": 1.24}, "moments_muB": {"cell": 0.0, "Ni76": -1.6, "sizes on the other Ni": "1.55 to 1.60"}, "gap_eV": {"r²SCAN+rVV10": 1.92, "HSE06-D3(BJ)": 3.71}, "band_edges_from_the_vacuum_eV": {"r²SCAN+rVV10": {"highest_filled": -4.81, "lowest_empty": -2.89}, "HSE06-D3(BJ)": {"highest_filled": -5.58, "lowest_empty": -1.87}}, "dipole_e_Å": 0.0, "positions_Å": "Ni76 4.41 7.27 14.25; O123 4.41 7.30 12.20; O131 2.94 5.81 14.26; O138 2.94 8.74 14.26; O139 5.88 8.74 14.26; O142 5.88 5.81 14.26"}, {"state": "TaCl₅", "formula": "TaCl₅", "bonded_neighbours_Å": {"Ta1": "Cl5 2.27, Cl4 2.27, Cl6 2.27, Cl2 2.32, Cl3 2.32"}, "bader_charges_e": {"Ta1": 2.56, "Cl6": -0.5}}, {"state": "the surface with 1 Ta in place of its Ni atom, and 3 Cl adsorbed", "formula": "Ni₇₉TaO₈₀Cl₃", "other_starts_relaxed_by_dft_lie_higher_by_eV": [0.18, 0.36, 0.41, 0.47], "bonded_neighbours_Å": {"Ta160": "O137 1.91, O130 1.93, O141 2.08, O138 2.08, O122 2.16, Cl161 2.32"}, "bonds_that_tie_it_to_the_surface_Å": {"Ta160": [1.91, 1.93, 2.08, 2.08, 2.16]}, "ligands'_bonds_to_metal_atoms_Å": ["Cl: Cl161–Ta160 2.32", "Cl: Cl162–Ni66 2.31, Cl162–Ni78 2.36", "Cl: Cl163–Ni65 2.35, Cl163–Ni66 2.29"], "bader_charges_e": {"Ta160": 2.9, "Cl161": -0.59, "Cl162": -0.61, "Cl163": -0.6, "sum over the ligands": -1.8}, "moments_muB": {"cell": 2.0, "Ta160": 0.04, "Cl163": -0.16, "sizes on the other Ni": "1.54 to 1.62"}, "gap_eV": {"r²SCAN+rVV10": 1.79, "HSE06-D3(BJ)": 3.72}, "band_edges_from_the_vacuum_eV": {"r²SCAN+rVV10": {"highest_filled": -5.95, "lowest_empty": -4.17}, "HSE06-D3(BJ)": {"highest_filled": -6.89, "lowest_empty": -3.17}}, "dipole_e_Å": -0.92, "positions_Å": "Ni65 -1.60 7.28 14.31; Ni66 0.62 7.49 15.44; Ni78 1.43 10.17 14.40; O122 4.42 7.27 12.31; O130 3.09 5.79 14.30; O137 3.11 8.72 14.23; O138 5.85 8.67 14.26; O141 5.85 5.87 14.24; Ta160 4.33 7.26 14.47; Cl161 4.48 7.25 16.78; Cl162 1.45 9.31 16.59; Cl163 -1.31 7.17 16.64"}, {"state": "NiCl₂", "formula": "NiCl₂", "bonded_neighbours_Å": {"Ni1": "Cl3 2.04, Cl2 2.04"}, "bader_charges_e": {"Ni1": 0.99, "Cl2": -0.49, "Cl3": -0.49}, "moments_muB": {"molecule": 2.0, "Ni1": 1.55, "Cl2": 0.22, "Cl3": 0.22}, "homo_lumo_gap_eV": {"r²SCAN+rVV10": 2.19, "HSE06-D3(BJ)": 4.02}, "positions_Å": "Ni1 8.01 8.00 8.50; Cl2 8.16 7.54 6.52; Cl3 7.86 8.46 10.48"}]}, "run_times": ["r²SCAN+rVV10 relaxation in our DFT code, with the learned potential PET-MAD choosing the steps, 6 runs (160 to 163 atoms): 341 to 3,602 s each on 16 vCPUs (AMD EPYC, Intel Xeon).", "r²SCAN+rVV10 single point in our DFT code, with a search for lower electronic states, 6 runs (160 to 163 atoms): 182 to 1,100 s each on 16 vCPUs (AMD EPYC, Intel Xeon, Intel Xeon 6975P-C).", "search for low forms with the learned potential PET-MAD and D3(BJ), 4 runs (161 to 163 atoms): 1,898 to 3,890 s each on 16 vCPUs (AMD EPYC, Intel Xeon).", "search for low forms with the learned potential PET-MAD and D3(BJ) (160 atoms): 2,071 s on 32 vCPUs (AMD EPYC).", "rev-vdW-DF2 single point in our DFT code, with a search for lower electronic states, 2 runs (160 to 163 atoms): 80 to 173 s each on 16 vCPUs (AMD EPYC, Intel Xeon 6975P-C).", "RPBE single point in our DFT code, with a search for lower electronic states, 2 runs (160 to 163 atoms): 66 to 128 s each on 16 vCPUs (AMD EPYC, Intel Xeon).", "HSE06-D3(BJ) single point in our DFT code, with a search for lower electronic states (160 atoms): 31 s on one H200.", "ωB97M-V single point in our DFT code, with a search for lower electronic states (160 atoms): 80 s on one H200.", "r²SCAN+rVV10 single point in our DFT code, with a search for lower electronic states, 2 runs (160 to 163 atoms): 757 to 883 s each on 32 vCPUs (AMD EPYC 9755, Intel Xeon).", "search for a molecule's low forms with the learned potential OrbMol-v2, 2 runs (3 to 6 atoms): 12 to 17 s each on 8 vCPUs (AMD EPYC, Intel Xeon).", "r²SCAN+rVV10 relaxation of a molecule in our DFT code, with the learned potential OrbMol-v2 choosing the steps, 2 runs (3 to 6 atoms): 29 to 90 s each on 16 vCPUs (AMD EPYC).", "r²SCAN+rVV10 single point of a molecule in our DFT code, with a search for lower electronic states, 4 runs (3 to 6 atoms): 88 to 171 s each on 8 vCPUs (AMD EPYC, Intel Xeon).", "rev-vdW-DF2 single point of a molecule in our DFT code, with a search for lower electronic states, 2 runs (3 to 6 atoms): 54 to 66 s each on 8 vCPUs (AMD EPYC).", "RPBE single point of a molecule in our DFT code, with a search for lower electronic states, 2 runs (3 to 6 atoms): 25 to 36 s each on 8 vCPUs (AMD EPYC).", "HSE06-D3(BJ) single point of a molecule in our DFT code, with a search for lower electronic states, 2 runs (3 to 6 atoms): 8 to 13 s each on one H200.", "ωB97M-V single point of a molecule in our DFT code, with a search for lower electronic states, 2 runs (3 to 6 atoms): 14 to 22 s each on one H200.", "anneals by molecular dynamics, and relaxations with a learned potential, and not DFT (163 atoms): 92 s on one shared H100.", "HSE06-D3(BJ) single point in our DFT code, with a search for lower electronic states (163 atoms): 41 s on one H100.", "ωB97M-V single point in our DFT code, with a search for lower electronic states (163 atoms): 94 s on one H100."]}